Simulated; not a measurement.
{"material": "amorphous SiO₂/largely crystalline HfO₂ with an oxide layer of 75% Nb and 25% B", "family": "dipole layers between amorphous silica and largely crystalline hafnia", "design": {"dopant": "Nb", "codopant": "B", "share": 25}, "added_cations_1e14_per_cm2": {"B": 1.81, "Nb": 5.44}, "method": "Learned potentials made this structure. NEP89 quenched the two films, and PET-MAD relaxed them, and then, with every mass set to 25 u, melted the middle of the stack at 5000 K, held it at 3200 K for 4.5 ps, cooled it to 1400 K in 9 ps and then to 100 K, and relaxed it. r²SCAN at 500 eV (PAW, Γ point, dipole correction) then relaxed it for up to 12 steps, towards 0.12 eV/Å. Atoms tagged 0 stayed where the potentials put them, and those tagged 2 moved as one body. The undoped stacks' and crystalline oxides' values were calculated beforehand in the DFT code, with the same PAW files. A threshold shift is the vacuum step of a blank, which is the same stack with a layer of HfO₂, less this stack's.", "check_against_measurements": "This method missed its check: for six elements, differences between mean shifts were 0.32 V off, where 0.25 was allowed and predicting no change gives 0.44. That supports a large change's direction, and not its size. The other quantities are unchecked. No measured shift was compared for B. No measured shift was compared for Nb.", "limits": "There is no silicon channel, gate metal or fixed charge, and the layer was put at the interface by hand. The potentials have no explicit long-range electrostatics. PET-MAD's energies favour large dipoles more than r²SCAN's do, so it probably exaggerates differences between layers. The slab's free faces can set its gap. The melt's height is fixed by an assumed volume for each oxide, which the added thickness mostly repeats.", "note": "This is one small glass. Its step scatters from glass to glass by 0.6 to 1.2 V, depending on the layer, so only the mean of many is a prediction. A state's shares are as the DFT code divides it among the atoms, and another division would give other shares.", "zero_of_the_shifts": "The blank only adds HfO₂ to HfO₂, which should shift nothing, yet its vacuum step lies 0.26 ± 0.05 V from that of the stack with no layer, for an unknown cause. So the zero of these shifts is unsure by about that much, and those from the blank were mostly more negative than the measured ones. This layer's mean shift is negative from the blank and positive from the stack with no layer, so the calculation doesn't show which way it moves a threshold.", "threshold_shift_of_all_cells_V": {"mean": -0.247, "standard_error": 0.063, "cells": 122, "mean_from_the_stack_with_no_layer": 0.011}, "r2SCAN": {"vacuum_step_hafnia_less_silica_eV": -1.478, "slab_gap_eV": 3.514, "highest_filled_state_shares": {"O": 0.96, "Si": 0.0, "Hf": 0.04, "Nb": 0.0, "B": 0.0}, "lowest_empty_state_shares": {"O": 0.33, "Si": 0.0, "Hf": 0.07, "Nb": 0.59, "B": 0.0}, "threshold_shift_V": 0.423, "largest_force_left_eV_per_angstrom": 0.102, "dopants": {"B": {"effective_coordination_number": 3.28, "oxygen_bond_angstrom": 1.407, "share_of_its_oxygens_on_Si": 0.29, "share_of_its_oxygens_on_Hf": 0.57}, "Nb": {"effective_coordination_number": 4.43, "oxygen_bond_angstrom": 1.895, "share_of_its_oxygens_on_Si": 0.11, "share_of_its_oxygens_on_Hf": 0.74}}, "Si_O_Si_bridges": 43, "oxygens_on_one_Si": 10, "O_O_bonds": 0}, "structure_from_the_learned_potentials": {"cell_angstrom": [10.5, 10.5, 30.0], "elements": "O Si O O O Si Si Si Si O O Si O O Si O O Si O O O Si O O O O O Si Si Si O O O O O Si O Si O Si O O O Si Si O O O Si Si O O Si O Si O O O O O O Si O O Si O O O O O O Si Hf O O Hf O Hf O Hf O O Hf O Hf O O O O O Hf Hf Hf O O Hf O O O Hf O Hf O Hf O O O O Hf Hf Hf Hf O Hf O O O Hf O O O O O Hf O Hf O O O O Hf O O O O Hf O O O O O Hf O O Nb Nb O O O Nb O Nb O O O O O B B O O O O O O O O Nb Nb O", "tags": "00010110100001111010110111100011010001011100000110011110100001100101011122221121112222111111222122112222111122111222211221212211111221112122221111111111111111111111111111", "positions_angstrom": [[9.705, 2.914, 5.526], [5.353, 4.503, 6.936], [2.316, 9.972, 6.05], [6.341, 3.701, 10.892], [0.91, 6.389, 7.866], [9.082, 6.171, 12.299], [5.467, 0.116, 11.921], [0.956, 6.766, 6.267], [2.683, 6.466, 13.974], [6.154, 0.969, 8.132], [7.594, 1.298, 5.964], [10.492, 2.656, 8.676], [0.578, 3.699, 7.58], [7.946, 8.438, 10.656], [5.43, 3.294, 12.196], [1.426, 7.57, 9.928], [2.312, 9.994, 10.182], [9.18, 1.547, 6.302], [5.666, 10.335, 10.326], [6.654, 5.392, 6.557], [1.366, 3.897, 12.124], [3.319, 9.19, 13.491], [1.204, 1.643, 9.054], [0.15, 5.088, 16.491], [9.46, 0.899, 16.884], [3.73, 7.695, 13.92], [9.942, 2.171, 12.784], [7.882, 5.614, 7.563], [3.874, 9.891, 6.587], [2.011, 6.292, 9.052], [10.05, 7.549, 12.232], [6.251, 6.305, 10.098], [5.508, 2.968, 6.42], [2.58, 6.079, 12.416], [10.183, 0.298, 5.953], [0.75, 9.684, 6.516], [4.953, 0.424, 5.884], [7.696, 7.03, 9.886], [9.308, 1.839, 7.901], [2.607, 4.719, 11.578], [10.272, 9.572, 10.559], [3.993, 3.961, 11.829], [0.666, 5.363, 5.444], [6.073, 1.426, 6.566], [3.725, 6.947, 6.749], [9.153, 5.271, 6.718], [5.13, 4.514, 8.558], [2.304, 5.03, 9.988], [0.448, 2.694, 11.614], [10.303, 4.247, 6.259], [4.221, 5.457, 6.292], [10.137, 3.105, 10.225], [1.072, 9.13, 9.654], [8.986, 9.55, 13.012], [6.303, 4.712, 9.664], [3.804, 10.355, 8.151], [1.603, 1.553, 11.491], [2.442, 7.147, 5.813], [4.506, 8.368, 6.512], [0.769, 9.697, 8.149], [0.193, 8.203, 6.05], [9.25, 8.847, 11.547], [5.313, 1.686, 12.235], [7.91, 7.113, 8.213], [4.909, 0.551, 9.101], [3.361, 5.399, 14.987], [7.689, 4.542, 8.784], [3.834, 1.614, 9.815], [3.37, 6.848, 8.346], [4.109, 9.82, 12.263], [8.7, 6.026, 10.729], [2.3, 1.104, 10.106], [0.773, 6.626, 24.118], [0.764, 2.624, 22.55], [0.773, 5.149, 22.734], [4.271, 1.372, 24.13], [9.56, 2.068, 20.119], [1.128, 2.508, 20.287], [2.522, 5.475, 24.55], [0.935, 0.315, 16.86], [4.085, 8.612, 18.783], [6.674, 10.004, 12.751], [6.02, 4.035, 23.024], [6.023, 0.224, 24.556], [0.769, 1.369, 24.129], [7.769, 10.402, 22.735], [5.033, 2.247, 19.335], [7.375, 7.966, 17.574], [9.847, 4.945, 12.981], [3.77, 10.017, 14.805], [4.753, 6.211, 20.657], [4.435, 1.22, 20.862], [7.771, 6.625, 24.12], [4.267, 7.873, 22.542], [0.771, 10.404, 22.728], [5.971, 3.833, 18.806], [2.52, 2.666, 24.504], [7.766, 2.625, 22.544], [5.337, 7.02, 16.13], [6.614, 3.433, 15.471], [6.023, 7.915, 24.498], [7.77, 1.374, 24.128], [4.272, 10.4, 22.741], [2.521, 4.033, 23.028], [4.678, 5.53, 18.749], [5.258, 1.943, 15.34], [0.728, 2.447, 15.681], [2.701, 6.621, 20.405], [6.02, 9.287, 23.026], [9.52, 9.29, 23.014], [0.168, 8.651, 14.218], [6.182, 9.086, 19.041], [0.971, 1.946, 18.296], [4.271, 6.62, 24.125], [2.514, 7.918, 24.495], [9.513, 2.669, 24.506], [7.766, 7.875, 22.535], [0.959, 5.637, 20.448], [1.265, 9.643, 18.486], [9.522, 5.48, 24.548], [4.27, 5.149, 22.735], [8.698, 3.315, 15.14], [9.521, 7.92, 24.485], [9.283, 5.3, 14.869], [4.267, 2.621, 22.545], [2.519, 9.286, 23.02], [2.517, 9.242, 20.96], [0.808, 4.293, 18.986], [7.493, 5.449, 15.806], [0.894, 8.839, 16.147], [0.608, 7.054, 17.003], [9.522, 0.225, 24.546], [6.021, 5.474, 24.548], [0.502, 7.067, 19.044], [5.409, 4.327, 16.808], [8.358, 1.452, 18.39], [2.516, 0.223, 24.549], [5.601, 10.139, 20.71], [7.77, 5.152, 22.732], [0.773, 7.874, 22.531], [6.018, 2.666, 24.499], [9.519, 4.037, 23.029], [5.795, 4.48, 20.838], [2.561, 6.792, 17.329], [7.241, 7.457, 15.867], [4.09, 5.762, 16.74], [6.095, 3.815, 13.561], [0.236, 0.162, 14.763], [1.738, 9.164, 13.2], [4.489, 0.526, 16.184], [2.907, 3.985, 17.113], [1.205, 3.534, 17.161], [1.188, 6.805, 14.579], [7.765, 10.322, 19.132], [5.621, 10.188, 17.345], [9.388, 7.279, 15.68], [2.874, 0.951, 16.924], [8.994, 3.341, 20.22], [7.642, 9.963, 13.747], [8.054, 6.498, 13.506], [9.71, 4.29, 20.921], [6.125, 7.46, 20.226], [7.939, 3.524, 19.419], [7.354, 9.009, 14.812], [2.548, 1.238, 20.523], [7.979, 0.774, 14.342], [7.029, 2.519, 17.357], [2.386, 8.424, 19.38], [9.593, 1.66, 14.554], [2.274, 4.066, 20.964]]}, "structure_after_r2SCAN": {"cell_angstrom": [10.5, 10.5, 30.0], "elements": "O Si O O O Si Si Si Si O O Si O O Si O O Si O O O Si O O O O O Si Si Si O O O O O Si O Si O Si O O O Si Si O O O Si Si O O Si O Si O O O O O O Si O O Si O O O O O O Si Hf O O Hf O Hf O Hf O O Hf O Hf O O O O O Hf Hf Hf O O Hf O O O Hf O Hf O Hf O O O O Hf Hf Hf Hf O Hf O O O Hf O O O O O Hf O Hf O O O O Hf O O O O Hf O O O O O Hf O O Nb Nb O O O Nb O Nb O O O O O B B O O O O O O O O Nb Nb O", "tags": "00010110100001111010110111100011010001011100000110011110100001100101011122221121112222111111222122112222111122111222211221212211111221112122221111111111111111111111111111", "positions_angstrom": [[9.705, 2.914, 5.526], [5.353, 4.503, 6.936], [2.316, 9.972, 6.05], [6.313, 3.818, 10.927], [0.91, 6.389, 7.866], [9.081, 6.334, 12.282], [5.357, 0.286, 11.927], [0.956, 6.766, 6.267], [2.528, 6.792, 13.936], [6.154, 0.969, 8.132], [7.594, 1.298, 5.964], [10.492, 2.656, 8.676], [0.578, 3.699, 7.58], [7.866, 8.522, 10.605], [5.381, 3.457, 12.217], [1.405, 7.587, 9.917], [2.262, 10.014, 10.214], [9.18, 1.547, 6.302], [5.632, 10.387, 10.369], [6.654, 5.392, 6.557], [1.288, 3.978, 12.142], [3.108, 9.559, 13.48], [1.204, 1.643, 9.054], [-0.069, 5.436, 16.455], [9.072, 1.255, 16.698], [3.545, 8.042, 13.787], [9.809, 2.381, 12.758], [7.882, 5.614, 7.563], [3.874, 9.891, 6.587], [2.011, 6.292, 9.052], [9.95, 7.768, 12.261], [6.262, 6.347, 10.078], [5.508, 2.968, 6.42], [2.466, 6.191, 12.447], [10.183, 0.298, 5.953], [0.75, 9.684, 6.516], [4.953, 0.424, 5.884], [7.694, 7.086, 9.869], [9.308, 1.839, 7.901], [2.531, 4.816, 11.631], [10.204, 9.638, 10.494], [3.914, 4.05, 11.859], [0.666, 5.363, 5.444], [6.073, 1.426, 6.566], [3.725, 6.947, 6.749], [9.153, 5.271, 6.718], [5.13, 4.514, 8.558], [2.279, 5.063, 10.023], [0.396, 2.768, 11.612], [10.303, 4.247, 6.259], [4.221, 5.457, 6.292], [10.119, 3.146, 10.199], [1.037, 9.146, 9.658], [8.815, 9.783, 12.91], [6.302, 4.758, 9.653], [3.804, 10.355, 8.151], [1.546, 1.621, 11.503], [2.442, 7.147, 5.813], [4.506, 8.368, 6.512], [0.769, 9.697, 8.149], [0.193, 8.203, 6.05], [9.136, 9.005, 11.495], [5.389, 1.851, 12.274], [7.91, 7.113, 8.213], [4.909, 0.551, 9.101], [3.213, 5.789, 15.012], [7.689, 4.542, 8.784], [3.818, 1.609, 9.829], [3.37, 6.848, 8.346], [3.887, 10.24, 12.273], [8.762, 6.14, 10.701], [2.276, 1.124, 10.141], [0.415, 7.248, 24.105], [0.407, 3.246, 22.537], [0.415, 5.771, 22.721], [3.913, 1.994, 24.118], [9.173, 2.655, 20.259], [0.746, 3.05, 20.303], [2.164, 6.098, 24.537], [0.567, 0.704, 16.819], [3.769, 9.157, 18.841], [6.432, 10.004, 12.792], [5.662, 4.657, 23.011], [5.665, 0.846, 24.544], [0.411, 1.991, 24.117], [7.411, 11.025, 22.723], [4.764, 2.754, 19.342], [7.172, 8.43, 17.659], [9.909, 5.236, 13.095], [3.51, 10.354, 14.842], [4.422, 6.776, 20.625], [4.09, 1.786, 20.863], [7.413, 7.247, 24.108], [3.91, 8.495, 22.53], [0.413, 11.026, 22.716], [5.697, 4.343, 18.839], [2.162, 3.288, 24.492], [7.408, 3.247, 22.532], [5.114, 7.476, 16.209], [6.337, 3.834, 15.53], [5.665, 8.537, 24.485], [7.412, 1.996, 24.116], [3.914, 11.022, 22.728], [2.163, 4.656, 23.016], [4.371, 6.025, 18.761], [4.92, 2.381, 15.426], [0.444, 2.815, 15.653], [2.358, 7.18, 20.419], [5.663, 9.909, 23.013], [9.162, 9.912, 23.002], [-0.029, 8.99, 14.19], [5.908, 9.655, 19.058], [0.305, 2.366, 18.295], [3.914, 7.242, 24.112], [2.157, 8.54, 24.482], [9.155, 3.292, 24.494], [7.409, 8.497, 22.523], [0.623, 6.143, 20.39], [0.882, 10.121, 18.493], [9.164, 6.102, 24.535], [3.912, 5.771, 22.722], [8.398, 3.637, 15.09], [9.163, 8.542, 24.472], [9.029, 5.595, 14.851], [3.91, 3.243, 22.532], [2.162, 9.908, 23.008], [2.162, 9.85, 20.946], [0.514, 4.729, 18.97], [7.231, 5.843, 15.825], [0.586, 9.224, 16.154], [0.385, 7.417, 16.956], [9.164, 0.848, 24.533], [5.663, 6.096, 24.536], [0.203, 7.529, 18.971], [5.148, 4.767, 16.858], [8.246, 1.988, 18.349], [2.158, 0.845, 24.536], [5.288, 10.702, 20.718], [7.412, 5.774, 22.72], [0.415, 8.496, 22.519], [5.66, 3.288, 24.486], [9.161, 4.659, 23.016], [5.465, 5.044, 20.848], [2.335, 7.276, 17.325], [7.053, 7.836, 15.981], [3.842, 6.222, 16.771], [5.952, 4.074, 13.578], [-0.013, 0.512, 14.712], [1.528, 9.545, 13.194], [4.11, 0.964, 16.208], [2.612, 4.403, 17.171], [0.919, 3.892, 17.129], [1.077, 7.216, 14.58], [7.489, 10.924, 19.087], [5.273, 10.643, 17.346], [9.169, 7.572, 15.64], [2.475, 1.419, 16.945], [8.654, 3.944, 20.239], [7.459, 10.166, 13.698], [7.91, 6.604, 13.363], [9.365, 4.924, 20.907], [5.818, 8.004, 20.206], [7.663, 4.158, 19.372], [7.281, 9.298, 14.846], [2.229, 1.836, 20.404], [7.735, 1.029, 14.164], [6.83, 2.971, 17.376], [2.057, 8.964, 19.397], [9.286, 1.959, 14.524], [1.925, 4.618, 20.96]]}, "run_times": ["melt and quench of 2 cells with the learned potential PET-MAD, 64 runs (170 atoms): 2,084 to 5,626 s each on 4 vCPUs (AMD EPYC, Intel Xeon).", "r²SCAN relaxation, 126 runs (170 atoms): 123 to 1,141 s each on 16 vCPUs (AMD EPYC, Intel Xeon).", "HSE06 single point, 4 runs (170 atoms): 560 to 1,243 s each on 16 vCPUs (Intel Xeon)."]}